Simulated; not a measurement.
{"material": "amorphous SiO₂/largely crystalline HfO₂ with an oxide layer of 75% Lu and 25% Ca", "family": "dipole layers between amorphous silica and largely crystalline hafnia", "design": {"dopant": "Ca", "codopant": "Lu", "share": 75}, "added_cations_1e14_per_cm2": {"Ca": 1.81, "Lu": 5.44}, "method": "Learned potentials made this structure. NEP89 quenched the two films, and PET-MAD relaxed them, and then, with every mass set to 25 u, melted the middle of the stack at 5000 K, held it at 3200 K for 4.5 ps, cooled it to 1400 K in 9 ps and then to 100 K, and relaxed it. r²SCAN at 500 eV (PAW, Γ point, dipole correction) then relaxed it for up to 12 steps, towards 0.12 eV/Å. Atoms tagged 0 stayed where the potentials put them, and those tagged 2 moved as one body. The undoped stacks' and crystalline oxides' values were calculated beforehand in the DFT code, with the same PAW files. A threshold shift is the vacuum step of a blank, which is the same stack with a layer of HfO₂, less this stack's.", "check_against_measurements": "This method missed its check: for six elements, differences between mean shifts were 0.32 V off, where 0.25 was allowed and predicting no change gives 0.44. That supports a large change's direction, and not its size. The other quantities are unchecked. No measured shift was compared for Ca. No measured shift was compared for Lu.", "limits": "There is no silicon channel, gate metal or fixed charge, and the layer was put at the interface by hand. The potentials have no explicit long-range electrostatics. PET-MAD's energies favour large dipoles more than r²SCAN's do, so it probably exaggerates differences between layers. The slab's free faces can set its gap. The melt's height is fixed by an assumed volume for each oxide, which the added thickness mostly repeats.", "note": "This is one small glass. Its step scatters from glass to glass by 0.6 to 1.2 V, depending on the layer, so only the mean of many is a prediction. A state's shares are as the DFT code divides it among the atoms, and another division would give other shares.", "zero_of_the_shifts": "The blank only adds HfO₂ to HfO₂, which should shift nothing, yet its vacuum step lies 0.26 ± 0.05 V from that of the stack with no layer, for an unknown cause. So the zero of these shifts is unsure by about that much, and those from the blank were mostly more negative than the measured ones.", "threshold_shift_of_all_cells_V": {"mean": -0.442, "standard_error": 0.078, "cells": 128, "mean_from_the_stack_with_no_layer": -0.178}, "r2SCAN": {"vacuum_step_hafnia_less_silica_eV": -0.715, "slab_gap_eV": 4.185, "highest_filled_state_shares": {"O": 0.93, "Si": 0.03, "Hf": 0.01, "Lu": 0.02, "Ca": 0.01}, "lowest_empty_state_shares": {"O": 0.56, "Si": 0.04, "Hf": 0.25, "Lu": 0.1, "Ca": 0.05}, "threshold_shift_V": -0.059, "largest_force_left_eV_per_angstrom": 0.291, "dopants": {"Ca": {"effective_coordination_number": 5.42, "oxygen_bond_angstrom": 2.34, "share_of_its_oxygens_on_Si": 0.18, "share_of_its_oxygens_on_Hf": 0.82}, "Lu": {"effective_coordination_number": 5.23, "oxygen_bond_angstrom": 2.189, "share_of_its_oxygens_on_Si": 0.24, "share_of_its_oxygens_on_Hf": 0.8}}, "Si_O_Si_bridges": 45, "oxygens_on_one_Si": 6, "O_O_bonds": 0}, "structure_from_the_learned_potentials": {"cell_angstrom": [10.5, 10.5, 29.0], "elements": "O O O O O O Si O O O O Si O Si O O O O O O Si Si O O O Si O O Si Si O O Si O O O Si Si O O O Si O Si O Si O O O O O Si Si Si O O Si Si O Si O Si O Si O O O Si O O O Si O O O Hf O O O Hf Hf Hf O O O Hf Hf O O O O O O O O O O O Hf O O Hf O Hf O Hf O O Hf Hf O O Hf O O Hf Hf Hf O O O O O Hf Hf Hf O O O O O O Hf O O O Hf Hf O O Hf Hf O O O Lu Ca Ca O O O O O O Lu Lu O O O Lu Lu Lu O", "tags": "1000110101101101010001000110101111010011010010111001100011011011001000101211222212112122121222211111122121122121211221122221211112122112111222121111111111111111111", "positions_angstrom": [[4.178, 3.648, 14.358], [0.661, 9.747, 8.404], [6.392, 0.08, 6.139], [7.056, 6.276, 8.029], [9.695, 0.921, 12.199], [6.579, 4.764, 10.101], [3.548, 4.322, 8.65], [9.36, 1.292, 17.899], [1.014, 5.761, 5.781], [2.071, 8.586, 10.281], [3.576, 8.99, 12.513], [2.032, 4.522, 6.08], [2.346, 6.802, 12.09], [6.531, 9.82, 10.084], [0.21, 8.219, 6.286], [8.771, 2.062, 9.728], [8.786, 9.761, 7.128], [0.963, 5.323, 10.458], [6.623, 9.384, 8.553], [3.448, 2.837, 9.298], [7.683, 5.137, 8.96], [5.814, 1.376, 11.813], [4.848, 4.446, 7.681], [6.923, 8.059, 6.203], [3.56, 4.6, 5.428], [10.296, 6.281, 9.844], [3.487, 5.369, 9.909], [0.083, 6.417, 8.192], [1.677, 10.01, 9.613], [8.781, 2.547, 8.153], [5.822, 8.76, 11.111], [2.836, 4.318, 12.247], [2.197, 8.405, 11.889], [4.842, 2.606, 12.031], [0.452, 0.403, 6.025], [1.556, 1.3, 13.32], [10.4, 6.648, 6.582], [6.131, 1.59, 6.706], [8.883, 5.562, 9.938], [9.448, 6.608, 13.658], [1.228, 3.154, 5.631], [4.369, 3.962, 12.797], [7.602, 1.926, 7.265], [0.953, 1.858, 6.592], [9.993, 7.429, 11.024], [5.069, 4.354, 6.074], [7.484, 6.746, 11.861], [5.647, 0.687, 10.355], [7.858, 4.257, 12.418], [2.431, 1.623, 7.201], [10.278, 2.245, 7.646], [0.757, 0.406, 12.312], [8.571, 1.126, 11.054], [3.51, 1.493, 8.394], [5.62, 2.829, 5.754], [5.017, 1.381, 7.86], [5.165, 9.079, 12.579], [6.87, 5.238, 11.666], [8.871, 6.285, 6.096], [2.419, 5.471, 11.146], [1.096, 0.519, 10.709], [7.275, 6.494, 6.437], [5.385, 5.176, 12.42], [8.906, 7.461, 12.322], [2.263, 4.556, 7.692], [8.531, 4.134, 8.021], [8.057, 10.18, 10.501], [10.399, 9.663, 6.958], [6.222, 5.468, 5.682], [3.064, 0.186, 9.203], [8.607, 8.912, 12.93], [7.186, 9.444, 7.018], [9.281, 6.757, 17.794], [4.125, 10.191, 23.56], [4.131, 9.24, 19.661], [9.474, 7.875, 19.52], [9.361, 2.544, 21.558], [7.621, 7.75, 23.514], [7.627, 10.193, 23.562], [5.872, 3.792, 23.142], [5.806, 2.909, 19.501], [7.624, 1.133, 22.037], [0.593, 1.421, 19.965], [7.611, 1.34, 19.879], [4.123, 2.498, 23.509], [7.456, 0.245, 18.08], [4.127, 6.378, 22.036], [9.374, 0.014, 21.748], [7.372, 1.732, 11.989], [4.122, 4.941, 23.568], [7.855, 9.137, 19.27], [2.367, 2.538, 21.557], [0.627, 4.938, 23.572], [9.369, 7.792, 21.557], [5.876, 0.015, 21.745], [5.754, 4.275, 17.639], [0.656, 6.095, 15.895], [4.11, 4.005, 19.635], [2.352, 2.769, 19.377], [2.731, 9.248, 17.505], [10.113, 3.149, 14.898], [5.877, 9.043, 23.134], [5.87, 2.541, 21.554], [9.522, 7.346, 15.71], [7.622, 4.942, 23.572], [9.454, 2.644, 19.484], [7.598, 3.928, 19.563], [0.617, 2.496, 23.513], [9.371, 3.792, 23.147], [5.872, 8.151, 19.41], [5.876, 5.262, 21.752], [4.176, 1.443, 19.811], [7.624, 6.381, 22.042], [4.187, 6.706, 19.798], [7.876, 0.624, 16.014], [2.378, 9.04, 23.135], [0.628, 6.375, 22.04], [4.045, 5.494, 18.088], [4.378, 0.944, 16.077], [2.383, 7.787, 21.55], [7.617, 2.499, 23.515], [4.131, 7.748, 23.508], [9.376, 5.265, 21.76], [2.418, 8.185, 19.457], [4.124, 1.129, 22.035], [8.867, 2.413, 16.201], [0.548, 6.573, 19.939], [2.519, 4.19, 17.693], [9.154, 3.926, 17.587], [0.633, 7.746, 23.507], [6.017, 1.694, 17.893], [2.376, 5.26, 21.75], [9.375, 9.044, 23.14], [0.309, 8.788, 15.998], [6.035, 6.807, 17.891], [0.625, 10.187, 23.566], [7.599, 5.38, 18.12], [4.077, 0.272, 17.917], [0.573, 3.847, 19.487], [2.372, 0.012, 21.746], [0.623, 1.128, 22.039], [2.373, 3.791, 23.142], [2.286, 6.764, 18.038], [5.877, 7.79, 21.55], [1.036, 9.274, 12.626], [6.062, 7.137, 15.72], [1.857, 3.075, 14.412], [0.763, 10.482, 17.59], [7.317, 3.156, 15.26], [7.733, 5.79, 15.857], [5.613, 0.161, 12.93], [5.827, 9.536, 17.805], [2.382, 1.468, 17.89], [5.775, 8.373, 13.892], [2.226, 7.621, 16.115], [8.652, 4.611, 14.222], [7.653, 6.603, 19.877], [4.067, 6.454, 16.135], [7.792, 8.45, 15.774], [7.435, 9.878, 14.319], [0.639, 5.332, 17.988], [5.349, 2.764, 15.981], [0.565, 9.073, 19.276]]}, "structure_after_r2SCAN": {"cell_angstrom": [10.5, 10.5, 29.0], "elements": "O O O O O O Si O O O O Si O Si O O O O O O Si Si O O O Si O O Si Si O O Si O O O Si Si O O O Si O Si O Si O O O O O Si Si Si O O Si Si O Si O Si O Si O O O Si O O O Si O O O Hf O O O Hf Hf Hf O O O Hf Hf O O O O O O O O O O O Hf O O Hf O Hf O Hf O O Hf Hf O O Hf O O Hf Hf Hf O O O O O Hf Hf Hf O O O O O O Hf O O O Hf Hf O O Hf Hf O O O Lu Ca Ca O O O O O O Lu Lu O O O Lu Lu Lu O", "tags": "1000110101101101010001000110101111010011010010111001100011011011001000101211222212112122121222211111122121122121211221122221211112122112111222121111111111111111111", "positions_angstrom": [[4.385, 3.478, 14.306], [0.661, 9.747, 8.404], [6.392, 0.08, 6.139], [7.056, 6.276, 8.029], [9.736, 0.946, 12.198], [6.593, 4.746, 10.107], [3.548, 4.322, 8.65], [9.4, 0.991, 17.458], [1.014, 5.761, 5.781], [2.054, 8.541, 10.207], [3.469, 9.098, 12.392], [2.032, 4.522, 6.08], [2.372, 6.816, 12.08], [6.549, 9.868, 10.053], [0.21, 8.219, 6.286], [8.788, 2.079, 9.728], [8.786, 9.761, 7.128], [0.972, 5.338, 10.49], [6.623, 9.384, 8.553], [3.448, 2.837, 9.298], [7.683, 5.137, 8.96], [5.831, 1.434, 11.718], [4.848, 4.446, 7.681], [6.923, 8.059, 6.203], [3.56, 4.6, 5.428], [10.308, 6.261, 9.808], [3.487, 5.404, 9.871], [0.083, 6.417, 8.192], [1.68, 9.999, 9.606], [8.781, 2.547, 8.153], [5.76, 8.818, 11.014], [2.953, 4.375, 12.223], [2.134, 8.39, 11.814], [4.901, 2.692, 11.875], [0.452, 0.403, 6.025], [1.637, 1.047, 13.422], [10.4, 6.648, 6.582], [6.131, 1.59, 6.706], [8.908, 5.525, 9.922], [9.581, 6.636, 13.366], [1.228, 3.154, 5.631], [4.437, 3.962, 12.782], [7.602, 1.926, 7.265], [0.953, 1.858, 6.592], [9.974, 7.514, 10.823], [5.069, 4.354, 6.074], [7.483, 6.776, 11.759], [5.704, 0.758, 10.26], [8.061, 4.301, 12.311], [2.431, 1.623, 7.201], [10.278, 2.245, 7.646], [0.772, 0.338, 12.341], [8.607, 1.143, 11.057], [3.51, 1.493, 8.394], [5.62, 2.829, 5.754], [5.017, 1.381, 7.86], [5.049, 9.15, 12.442], [6.966, 5.226, 11.658], [8.871, 6.285, 6.096], [2.454, 5.477, 11.144], [1.132, 0.48, 10.741], [7.275, 6.494, 6.437], [5.536, 5.164, 12.524], [8.925, 7.496, 12.129], [2.263, 4.556, 7.692], [8.531, 4.134, 8.021], [8.076, 10.209, 10.474], [10.399, 9.663, 6.958], [6.222, 5.468, 5.682], [3.064, 0.186, 9.203], [8.623, 8.931, 12.752], [7.186, 9.444, 7.018], [9.346, 6.524, 17.399], [4.175, 9.901, 23.096], [4.209, 8.972, 19.266], [9.56, 7.632, 19.097], [9.412, 2.254, 21.095], [7.671, 7.461, 23.051], [7.677, 9.903, 23.099], [5.922, 3.502, 22.679], [5.845, 2.7, 19.078], [7.674, 0.843, 21.574], [0.655, 1.135, 19.479], [7.679, 1.076, 19.438], [4.173, 2.208, 23.046], [7.486, 0.013, 17.678], [4.178, 6.088, 21.573], [9.424, -0.276, 21.285], [7.389, 1.721, 11.987], [4.172, 4.651, 23.104], [7.926, 8.867, 18.787], [2.418, 2.248, 21.094], [0.678, 4.648, 23.109], [9.419, 7.502, 21.093], [5.926, -0.275, 21.282], [5.857, 4.026, 17.14], [0.606, 5.935, 15.448], [4.147, 3.762, 19.133], [2.405, 2.529, 18.919], [2.803, 9.022, 17.102], [10.559, 2.944, 14.769], [5.927, 8.753, 22.671], [5.92, 2.251, 21.091], [9.511, 7.274, 15.402], [7.672, 4.652, 23.108], [9.514, 2.385, 19.041], [7.645, 3.672, 19.109], [0.668, 2.206, 23.049], [9.421, 3.502, 22.683], [5.939, 7.878, 18.94], [5.926, 4.972, 21.289], [4.156, 1.189, 19.354], [7.674, 6.091, 21.579], [4.251, 6.428, 19.29], [7.628, 0.677, 15.641], [2.428, 8.75, 22.672], [0.678, 6.085, 21.576], [4.092, 5.239, 17.545], [4.377, 0.834, 15.66], [2.434, 7.497, 21.087], [7.667, 2.209, 23.052], [4.181, 7.458, 23.044], [9.426, 4.976, 21.296], [2.533, 7.899, 19.01], [4.174, 0.839, 21.571], [9.124, 2.21, 15.794], [0.582, 6.265, 19.478], [2.559, 3.93, 17.169], [9.248, 3.686, 17.201], [0.683, 7.456, 23.043], [6.0, 1.428, 17.548], [2.426, 4.97, 21.286], [9.425, 8.754, 22.676], [0.328, 8.658, 15.758], [6.1, 6.562, 17.39], [0.676, 9.897, 23.102], [7.666, 5.155, 17.668], [4.133, 0.058, 17.49], [0.642, 3.577, 19.043], [2.422, -0.278, 21.283], [0.673, 0.838, 21.576], [2.424, 3.501, 22.679], [2.337, 6.511, 17.557], [5.927, 7.5, 21.087], [0.929, 9.167, 12.557], [6.131, 6.83, 15.204], [2.429, 2.284, 15.072], [0.809, 10.245, 17.351], [7.726, 3.12, 14.825], [7.93, 5.645, 15.449], [5.529, 0.215, 12.806], [5.846, 9.327, 17.403], [2.387, 1.282, 17.354], [5.665, 8.365, 13.695], [2.242, 7.421, 15.658], [9.221, 4.537, 13.975], [7.682, 6.343, 19.421], [4.108, 6.263, 15.667], [7.756, 8.331, 15.503], [7.341, 9.781, 14.084], [0.68, 5.083, 17.528], [5.822, 2.409, 15.572], [0.672, 8.783, 18.944]]}, "run_times": ["melt and quench of 2 cells with the learned potential PET-MAD, 64 runs (163 atoms): 2,431 to 6,362 s each on 4 vCPUs (AMD EPYC, Intel Xeon).", "r²SCAN relaxation, 128 runs (163 atoms): 152 to 1,458 s each on 16 vCPUs (AMD EPYC, Intel Xeon).", "HSE06 single point, 4 runs (163 atoms): 861 to 1,273 s each on 16 vCPUs (AMD EPYC, Intel Xeon)."]}